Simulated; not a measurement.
{"formula": "V5As4", "space_group": "I4/m", "property": "a calculation that gave no result", "of": {"calculation": "magnetocrystalline anisotropy", "settings": {"functional": "r2SCAN", "self-consistent": false}}, "method": {"name": "magnetocrystalline anisotropy, for the crystal as relaxed in r²SCAN", "program": "dft"}, "caution": "The crystal's structure or ground state is in some doubt; see the notes after the results.", "structure": {"cell": {"a": 9.282, "c": 3.242}, "sites": [["V", "2a", 0, 0, 0], ["V", "8h", 0.3078, 0.3763, 0], ["As", "8h", 0.0585, 0.2814, 0]], "relaxed_in": "r²SCAN", "starting_structure": "a calculated one from the Open Quantum Materials Database"}, "ground_state": {"method": "r²SCAN", "program": "dft", "energy_above_hull_meV_per_atom": 36, "magnetic_order": "antiferromagnetic", "kind_of_order_is_decided_in_this_method": false}, "notes_on_the_results": {"notes": ["The anisotropy is not settled, since spin–orbit coupling cants the spins or mixes the levels too strongly for second variation to hold. Second variation gives K = −0.289 MJ/m³, which isn't given as a value. Spin–orbit coupling is added to the collinear state by second variation. In r²SCAN the spin moments within atomic spheres are V2 ±0.45 and ±0.37 μB. The finest k-mesh has 8,100 points, with 86 empty bands and a smearing of 0.1 eV.", "The remaining notes are on the crystal's structure and ground state.", "The magnetic order is undecided, since the lowest states are too close to rank with confidence. DFT often gives a metal weak moments that the real one lacks, so this one's may not be real."]}, "run_times": {"this_calculation": ["r²SCAN single point with force-theorem magnetic anisotropy, 3 runs (9 atoms, 300 k-points, spin-polarised): from 1.7 min to 14 min (8,100-point k-mesh for the non-self-consistent bands) on 16 vCPUs (AMD EPYC), summing to 21 min.", "pymatgen, Ewald sums of magnetic dipoles: 1 s on 4 vCPUs (AMD EPYC).", "Together these used 5.7 vCPU-hours."]}}